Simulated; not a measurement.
{"formula": "Ti4NiIr3", "space_group": "I4/mmm", "property": "orbital make-up of the electronic states", "method": {"name": "r²SCAN, with Löwdin's projections of the states", "program": "our DFT code", "known_error": "In our tests on 61 crystals, our DFT code and VASP agreed within 0.05 eV on a centre and 1 point on a share nine times in ten, but another choice of orbitals often changes a share by 10 to 60% of itself, and typically moves a centre by 0.1 eV, or by 0.3 for an early metal's d and 0.7 for a metal's p."}, "notes": ["Our DFT code projects the states on free atoms' orbitals, made orthogonal by Löwdin's method, and our own script averages over energy, so counts and shares are approximate.", "A shell's centre is the mean energy of the middle 80% of its filled states, over all its element's atoms, and its marks are the means around their 10% and 90% points. Its count includes its share of the bonds, so a formally empty shell has one too.", "Energies are from the Fermi level, and states are counted down to −12 eV, or −17 for Ti 3d. A shell may have gaps between its marks, so its centre is a mean and needn't be a level. Weight in a distant band can pull a mark far out, and the centre too.", "Densities of states are of both spins, and are converged to about 5%, except beside narrow peaks and in dips. Those at the Fermi level are averaged over about 0.1 eV, so beside a steep edge they take in its tail.", "The rest of the states lies in shells that aren't named, such as most elements' outer s, or in no orbital, as between the atoms. Most metals' empty p shells aren't projected on, so their neighbours' counts and shares take in part of that weight.", "These states are calculated without spin–orbit coupling, which would split Ir 5d."], "caution": "The crystal's structure or ground state is in some doubt; see the notes after the results.", "values": {"filled_shells": {"Ti 3d": {"electrons_per_atom": 2.8, "centre_eV": -2.75, "lower_mark_eV": -5.2, "upper_mark_eV": -0.3}, "Ni 3d": {"electrons_per_atom": 8.8, "centre_eV": -2.35, "lower_mark_eV": -3.8, "upper_mark_eV": -1.2}, "Ir 5d": {"electrons_per_atom": 8.0, "centre_eV": -3.81, "lower_mark_eV": -5.4, "upper_mark_eV": -2.0}}, "states_at_the_fermi_level_per_eV_per_atom": 1.05, "mean_states_per_eV_per_atom_in_ranges_from_the_fermi_level": {"−1.5 to 0 eV": 0.56, "−0.3 to 0 eV": 0.91, "0 to 0.3 eV": 1.04, "0 to 1.5 eV": 1.29}, "shares_at_the_fermi_level_percent": {"Ti 3d": 64, "Ir 5d": 16, "Ni 3d": 10, "the rest": 10}, "states_at_the_fermi_level_per_eV_per_atom_of_its_element": {"Ti 3d": 1.34, "Ni 3d": 0.82, "Ir 5d": 0.46}}, "structure": {"cell": {"a": 4.144, "c": 13.539}, "sites": [["Ti", "8g", 0, 0.5, 0.123], ["Ni", "2a", 0, 0, 0], ["Ir", "2b", 0, 0, 0.5], ["Ir", "4e", 0, 0, 0.2477]], "relaxed_in": "r²SCAN", "starting_structure": "a calculated one from the Alexandria database"}, "ground_state": {"method": "r²SCAN", "program": "our DFT code", "energy_above_hull_meV_per_atom": 47, "magnetic_order": "antiferromagnetic", "kind_of_order_is_decided_in_this_method": false}, "notes_on_the_results": {"notes": ["Within 1.5 eV of the Fermi level the density of states, per eV and atom and averaged over about 0.1 eV, is highest (1.58) at +1.30 eV. Within 1.5 eV of the Fermi level it is lowest (0.41) at −0.90 eV.", "The remaining notes are on the crystal's structure and ground state.", "The magnetic order is undecided, since the lowest states are too close to rank with confidence. DFT often gives a metal weak moments that the real one lacks, so this one's may not be real."]}, "run_times": {"this_property": ["Our DFT code, r²SCAN single point with density of states (16 atoms, 243 k-points, 1,280-point k-mesh for the density of states, spin-polarised): 28 s on 16 vCPUs (AMD EPYC)."]}}